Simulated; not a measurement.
{"formula": "LaAuSn", "space_group": "P6_3/mmc", "property": "electric field gradients and quadrupole couplings", "method": {"name": "r²SCAN", "program": "dft", "known_error": "These runs use's own PAW data, which differ from the ground state's."}, "notes": ["The gradients are for atoms at rest. Vzz is the tensor's principal value of largest size. A coupling is the size of eQVzz/h, for the isotope's tabulated quadrupole moment Q (Stone, IAEA, INDC(NDS)-0833, 2021).", "Spin–orbit coupling is left out, which can move the gradients at and beside Au and Sn. In our tests it moved some heavy elements' by next to nothing, and Bi's in Bi₂Se₃ by over half."], "caution": "Some of these results are doubtful; see the notes after them.", "values": {"sites": {"La": {"Vzz_1e21_V_per_m2": 0.2, "asymmetry": 0.0, "isotope": "139La", "quadrupole_coupling_size_MHz": 0.996, "highest_NQR_line_MHz": 0.213}, "Au": {"Vzz_1e21_V_per_m2": 36.6, "asymmetry": 0.0, "Vzz_axis": "along c", "isotope": "197Au", "quadrupole_coupling_size_MHz": 484, "highest_NQR_line_MHz": 242}, "Sn": {"Vzz_1e21_V_per_m2": -8.73, "asymmetry": 0.0}}}, "structure": {"cell": {"a": 4.716, "c": 8.384}, "sites": [["La", "2a", 0, 0, 0], ["Au", "2c", "1/3", "2/3", 0.25], ["Sn", "2d", "1/3", "2/3", 0.75]], "relaxed_in": "r²SCAN", "starting_structure": "a calculated one from the Open Quantum Materials Database"}, "ground_state": {"method": "r²SCAN", "program": "dft", "energy_above_hull_meV_per_atom": 18, "magnetic_order": "none"}, "notes_on_the_results": {"notes": ["By Löwdin's projections in the DFT code, Au's d orbitals hold 9.62 electrons, and dxy + dx²−y² − (dxz + dyz)/2 − dz² is −0.07, with z along the axis of Vzz. These counts move charge from anions to cations, so they compare only between sites with like neighbours, and to about 0.03 electron. A positive imbalance makes Vzz more positive, but uneven p orbitals, which aren't counted, often outweigh it.", "The gradient at Au is less sure than the known error says. Those of linear gold(I) were 11 to 38% too small, and those of square-planar gold(III) up to 1.9 mm/s off, most of all where the measured one is near zero.", "At La and Sn, a coarser mesh of k-points may change the gradient by up to a quarter, or by 0.04 × 10²¹ V/m² where it is small.", "The remaining notes are on the crystal's structure and ground state.", "The crystal lies 18 meV per atom above another structure of this formula, one from the Materials Project in space group P6_3mc."]}, "run_times": {"this_property": ["r²SCAN single point with electric field gradients (6 atoms, 2,890 k-points): 84 s on 4 vCPUs (Intel Xeon).", "r²SCAN single point with electric field gradients on a coarser k-mesh as a check (6 atoms, 1,568 k-points): 46 s on 4 vCPUs (Intel Xeon).", "r²SCAN single point (6 atoms, 726 k-points): 35 s on 4 vCPUs (Intel Xeon).", "Together these used 11 vCPU-minutes."]}}